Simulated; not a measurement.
{"formula": "Ni10GaB3", "space_group": "Fm-3m", "property": "electric field gradients and quadrupole couplings", "method": {"name": "r²SCAN", "program": "our DFT code", "known_error": "In our tests on 74 crystals, 83 quadrupole couplings of various elements lay typically 10% from the measured ones, and within 25% four times in five, though small ones can be far off."}, "notes": ["The gradients are for atoms at rest. Vzz is the tensor's principal value of largest size. A coupling is the size of eQVzz/h, for the isotope's tabulated quadrupole moment Q (Stone, IAEA, INDC(NDS)-0833, 2021). A site's number counts its element's sites in the structure's order."], "caution": "Some of these results are doubtful; see the notes after them.", "structure": {"cell": {"a": 10.332}, "sites": [["Ni", "32f", 0.3822, 0.3822, 0.3822], ["Ni", "48h", 0, 0.1669, 0.1669], ["Ga", "8c", 0.25, 0.25, 0.25], ["B", "24e", 0.273, 0, 0]], "relaxed_in": "r²SCAN", "starting_structure": "a calculated one from the Alexandria database"}, "values": {"sites": {"Ni1": {"Vzz_1e21_V_per_m2": 0.58, "asymmetry": 0.0, "isotope": "61Ni", "quadrupole_coupling_size_MHz": 2.28, "highest_NQR_line_MHz": 1.14}, "Ni2": {"Vzz_1e21_V_per_m2": -2.28, "asymmetry": 0.31, "isotope": "61Ni", "quadrupole_coupling_size_MHz": 8.94, "highest_NQR_line_MHz": 4.54}, "Ga": {"Vzz_1e21_V_per_m2": 0.0}, "B": {"Vzz_1e21_V_per_m2": 0.03}}}, "ground_state": {"method": "r²SCAN", "program": "our DFT code", "energy_above_hull_meV_per_atom": 30, "magnetic_order": "none"}, "notes_on_the_results": {"notes": ["Among the atoms of B, Vzz lies along 3 different directions.", "By Löwdin's projections, B's p orbital along the axis of Vzz holds 0.98 electrons, and the two across it 0.97 each on average. These counts move charge from anions to cations, so they compare only between sites with like neighbours, and to about 0.03 electron. In our tests an imbalance of under 0.2 electron followed the gradient poorly.", "The gradient at Ni1 and Ni2 is less sure than the known error says. In our repeats of gradients over 0.3 × 10²¹ V/m² that passed our other checks, our DFT code's and VASP's sizes differed by over a quarter at 17 of 48 sites of Ni and 12 of 44 of Ir, against 4% of all others.", "At Ni1 and Ni2, a coarser mesh of k-points may change the gradient by up to a quarter, or by 0.04 × 10²¹ V/m² where it is small.", "At B the asymmetry comes out as 0.00, with Vzz along ⟨100⟩, and 11B's coupling and highest NQR line as 0.025 and 0.013 MHz. Only Vzz is given as a value, and it shows only that the gradient is near zero, since in a metal so small a one may be mostly the k-mesh's noise."]}, "run_times": {"this_property": ["Our DFT code, r²SCAN single point with electric field gradients, 2 runs (28 atoms): 38 s (6×6×6 k-mesh) and 48 s (7×7×7 k-mesh) on 4 vCPUs (Intel Xeon).", "Our DFT code, r²SCAN single point (28 atoms, 7×7×7 k-mesh): 68 s on 4 vCPUs (Intel Xeon).", "Together these used 10 vCPU-minutes."]}}